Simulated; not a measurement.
{"formula": "Zr2Fe3Co", "space_group": "P6_3/mmc", "property": "electric field gradients and quadrupole couplings", "method": {"name": "r²SCAN", "program": "dft", "known_error": "In our tests on 74 crystals, none a known magnet or with a U, 83 quadrupole couplings lay typically 10% from the measured ones, but small ones can be far off, and in four salts with nearly degenerate d orbitals Fe's Mössbauer splittings were mostly 1.6 to 3 times too large."}, "notes": ["The gradients are for atoms at rest. Vzz is the tensor's principal value of largest size. A coupling is the size of eQVzz/h, for the isotope's tabulated quadrupole moment Q (Stone, IAEA, INDC(NDS)-0833, 2021).", "The gradients are those of the magnetic state, whose order, uneven filling of the orbitals or slight distortion can give a site a gradient or an asymmetry that the structure's symmetry forbids. Where it makes a site's atoms differ, the largest is given. An NQR line leaves out the hyperfine field of that order, which would split it.", "The remaining notes are on the crystal's structure and ground state.", "r²SCAN puts the magnetic metals Cr, Fe and Co too low in energy beside many of their compounds, so one that has been made can seem unstable, most of all where that element is among its competing phases.", "r²SCAN can give a metal moments that are too large, or that the real one lacks, and can choose the wrong order."], "caution": "Some of these results are doubtful; see the notes after them.", "structure": {"cell": {"a": 5.028, "c": 8.134}, "sites": [["Zr", "4f", "1/3", "2/3", 0.0595], ["Fe", "6h", 0.8333, 0.6666, 0.25], ["Co", "2a", 0, 0, 0]], "relaxed_in": "r²SCAN", "starting_structure": "a calculated one from the Alexandria database"}, "values": {"sites": {"Zr": {"Vzz_1e21_V_per_m2": -1.41, "asymmetry": 0.0, "isotope": "91Zr", "quadrupole_coupling_size_MHz": 6.0, "highest_NQR_line_MHz": 1.8}, "Fe": {"Vzz_1e21_V_per_m2": -3.86, "asymmetry": 0.19}, "Co": {"Vzz_1e21_V_per_m2": -5.59, "asymmetry": 0.0, "Vzz_axis": "along c", "isotope": "59Co", "quadrupole_coupling_size_MHz": 56.8, "highest_NQR_line_MHz": 12.2}}}, "ground_state": {"method": "r²SCAN", "program": "dft", "energy_above_hull_meV_per_atom": 17, "magnetic_order": "ferrimagnetic"}, "notes_on_the_results": {"notes": ["By Löwdin's projections, Co's d orbitals hold 7.74 electrons, and dxy + dx²−y² − (dxz + dyz)/2 − dz² is −0.04, with z along the axis of Vzz. These counts move charge from anions to cations, so they compare only between sites with like neighbours, and to about 0.03 electron. A positive imbalance makes Vzz more positive, but uneven p orbitals, which aren't counted, often outweigh it.", "At Zr and Fe, a coarser mesh of k-points may change the gradient by up to a quarter, or by 0.04 × 10²¹ V/m² where it is small."]}, "run_times": {"this_property": ["r²SCAN single point with electric field gradients, 2 runs (12 atoms, spin-polarised): 45 s (600 k-points) and 62 s (1,352 k-points) on 16 vCPUs (Intel Xeon).", "r²SCAN single point (12 atoms, 600 k-points, spin-polarised): 46 s on 16 vCPUs (Intel Xeon).", "Together these used 41 vCPU-minutes."]}}